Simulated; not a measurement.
{"formula": "C18H18ClN3O4", "space_group": "P1", "property": "spin–orbit splittings at the band edges", "method": {"name": "r²SCAN with spin–orbit coupling", "program": "dft", "known_error": "In our tests on 11 semiconductors with no atom heavier than tellurium, r²SCAN's split-off energies were typically 5% under the measured ones (in Carrier and Wei, arXiv:cond-mat/0403409), while its gaps are usually too narrow, and its spin splittings have had only one test against measurement (Sakano et al., arXiv:1205.3005)."}, "notes": ["The bands, and so the gap, were made self-consistent with spin–orbit coupling, with no atom moved.", "Coordinates of k are in the reciprocal axes of the conventional cell.", "The remaining notes are on the crystal's structure and ground state.", "In a crystal of molecules, the gap in r²SCAN+rVV10 was typically 35 to 45% narrower than by G₀W₀ in our tests."], "values": {"r²SCAN_gap_without_the_coupling_eV": 3.22, "r²SCAN_gap_with_the_coupling_eV": 3.22, "valence_top_at": "near k = (0.48, −0.29, 0.02)", "conduction_bottom_at": "zone-boundary point k = (0, 0.5, −0.5)", "valence_spin_splitting_meV": 2, "conduction_spin_splitting_meV": 0, "conduction_spin_splitting_coefficient_α_eV_Å": "under 0.05"}, "structure": {"cell": {"a": 4.649, "b": 5.452, "c": 16.868, "alpha": 97.55, "beta": 96.84, "gamma": 94.16}, "sites": [["C", "1a", 0, 0, 0], ["C", "1a", -0.0222, 0.6436, 0.8008], ["C", "1a", 0.0056, 0.9517, 0.705], ["C", "1a", 0.0605, 0.7031, 0.4257], ["C", "1a", 0.1195, 0.344, 0.2967], ["C", "1a", 0.2461, 0.7533, 0.3701], ["C", "1a", 0.2772, 0.5749, 0.3051], ["C", "1a", 0.4797, 0.6447, 0.2475], ["C", "1a", 0.5267, 0.7057, 0.6052], ["C", "1a", 0.6295, 0.6159, 0.6753], ["C", "1a", 0.6626, 0.9213, 0.5854], ["C", "1a", 0.7126, 0.4667, 0.1417], ["C", "1a", 0.7546, 0.3676, 0.9598], ["C", "1a", 0.871, 0.7372, 0.7268], ["C", "1a", 0.9034, 0.4717, 0.4174], ["C", "1a", 0.9204, 0.2615, 0.0296], ["C", "1a", 0.9032, 0.0448, 0.6352], ["C", "1a", 0.9334, 0.2938, 0.3527], ["H", "1a", 0.0097, 0.214, 0.621], ["H", "1a", 0.0368, 0.8447, 0.4754], ["H", "1a", 0.1011, 0.0071, 0.9451], ["H", "1a", 0.1221, 0.3788, 0.0512], ["H", "1a", 0.0876, 0.8221, 0.0916], ["H", "1a", 0.144, 0.4423, 0.9166], ["H", "1a", 0.1381, 0.2045, 0.246], ["H", "1a", 0.2112, 0.6702, 0.8218], ["H", "1a", 0.3659, 0.9349, 0.3765], ["H", "1a", 0.4009, 0.7956, 0.2164], ["H", "1a", 0.3399, 0.6092, 0.566], ["H", "1a", 0.5264, 0.4488, 0.6917], ["H", "1a", 0.5815, 0.1161, 0.0889], ["H", "1a", 0.5817, 0.9933, 0.5308], ["H", "1a", 0.6956, 0.7085, 0.2798], ["H", "1a", 0.7547, 0.434, 0.4601], ["H", "1a", 0.7992, 0.8751, 0.9853], ["H", "1a", 0.8101, 0.1141, 0.3448], ["O", "1a", 0.1998, 0.911, 0.0569], ["O", "1a", 0.4908, 0.3787, 0.9547], ["O", "1a", 0.504, 0.4338, 0.1892], ["O", "1a", 0.8542, 0.6672, 0.1441], ["N", "1a", 0.7462, 0.2543, 0.0946], ["N", "1a", 0.7975, 0.5333, 0.8395], ["N", "1a", 0.9215, 0.4428, 0.9056], ["Cl", "1a", 0.2972, 0.1145, 0.7683]], "relaxed_in": "r²SCAN+rVV10", "starting_structure": "a measured one from the Crystallography Open Database"}, "ground_state": {"method": "r²SCAN+rVV10", "program": "dft", "energy_above_hull_meV_per_atom": 248, "magnetic_order": "none"}, "notes_on_the_results": {"notes": ["Without the coupling, neither edge is a threefold level that lies clear of the other bands, so no split-off energy is given.", "Spins at the valence edge: the band's two branches lie 2.1 meV apart. The edge is a valley away from the k-points at which time reversal makes them meet, so it has no linear coefficient.", "Spins at the conduction edge: the band's two branches lie within 1 meV of each other. Near the zone-boundary point k = (0, 0.5, −0.5) they have no splitting that is linear in k, or one with a coefficient under 0.05 eV Å."]}, "run_times": {"this_property": ["r²SCAN single point, 2 runs (44 atoms): 10 s (30 k-points) and 23 s (96 k-points) on 16 vCPUs (AMD EPYC).", "r²SCAN single point with band energies, 2 runs (44 atoms, 30 k-points): 19 s (bands at 69 k-points) and 32 s (bands at 45 k-points) on 16 vCPUs.", "r²SCAN+SOC single point with band energies (44 atoms, 30 k-points, with a search for the band edges over many further k-points): 1.9 min on 16 vCPUs (AMD EPYC).", "Together these used 53 vCPU-minutes."]}}